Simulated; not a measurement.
{"formula": "Zr3Cu2Zn", "space_group": "Fd-3m", "property": "optical response and colour of a metal", "method": {"name": "r²SCAN", "program": "dft", "known_error": "In our tests on 21 metals, its reflectance near 633 nm missed the measured one by 4 percentage points in the median, but by 19 to 28 in copper, TiN and AuAl₂, and in an earlier test by 38 in VN."}, "notes": ["The spectrum is that of independent particles, without local fields or spin–orbit coupling. The free electrons' damping isn't calculated, but taken as 0.1 eV. The transitions between bands are smeared by 0.1 eV, and their lifetimes, which would smooth peaks and dips, are left out.", "A reflectance is a flat surface's at normal incidence, and the colour is that of its mirror reflection in daylight. They and ε are means over polarisations. The film is free-standing and has that mean ε, and the sunlight is AM1.5G. The sphere is far smaller than the wavelength, and a value for a range is a mean over photon energy. The dip is the lowest clear local minimum from 390 to 750 nm, and its place is only rough.", "r²SCAN puts the filled d bands of Cu too high, so any transitions from them begin too low, in a true metal by some tenths of an eV.", "The lowest plasmon is taken as the first energy at which ε₁ rises through zero with an ε₂ under 2, or under 5 if that zero is sharp. The strongest peak of energy loss can lie far higher. Over 8 eV ε₁ often grazes zero, so the plasmon can be many eV wide, and another zero could have counted. Its energy hasn't been tested against measurement."], "values": {"unscreened_plasma_energy_of_free_electrons_eV": 2.33, "lowest_plasmon_eV": 16.24, "interband_onset_eV": null, "reflectance_percent": {"450 nm": 52, "550 nm": 64, "633 nm": 63, "650 nm": 62}, "permittivity_at_633_nm": {"ε1": -7.1, "ε2": 24}, "dip_in_reflectance": {"wavelength_nm": 400, "reflectance_percent": 47}, "interband_ε2": {"0.5 eV": 90, "0.75 eV": 68, "1 eV": 49, "1.25 eV": 41, "1.5 eV": 32, "2 eV": 24, "3 eV": 12, "5 eV": 6.8}, "plasmonic_quality_−ε1/ε2_at_633_nm": 0.29, "colour_CIELAB": {"L*": 83, "a*": -3, "b*": 10, "C*": 10}, "sunlight_absorbed_by_an_opaque_piece_percent": 36, "daylight_through_a_10_nm_film_percent": 22, "absorption_of_a_small_sphere_in_water_um2_per_um3": {"400 to 700 nm": 17, "700 to 1350 nm": 4.1}, "mean_interband_ε2_from_800_to_2500_nm": 53}, "structure": {"origin_choice": 2, "cell": {"a": 11.858}, "sites": [["Zr", "48f", 0.4272, 0.125, 0.125], ["Cu", "32e", 0.205, 0.205, 0.205], ["Zn", "16c", 0, 0, 0]], "relaxed_in": "r²SCAN", "starting_structure": "a calculated one from the Materials Project"}, "ground_state": {"method": "r²SCAN", "program": "dft", "energy_above_hull_meV_per_atom": 57, "magnetic_order": "none"}, "notes_on_the_results": {"notes": ["With the transitions between bands, the lowest plasmon lies at 16.24 eV, where the mean ε₁ rises through zero and ε₂, with the free electrons' part, is 0.65.", "Up to 8 eV, the mean ε₂ of the transitions between bands has a local peak of 5.5 at 7.4 eV. It is already over 1 at 0.3 eV, the lowest energy that is looked at, so no onset is given. A clear window, in which it stays under 1 just above the plasmon, is looked for only where the plasmon lies under 5 eV.", "The absorption of a small sphere of it in water has no strong, clear peak between 0.5 and 5 eV, but rises to 77 μm² per μm³ by 5 eV. The sphere's plasmon needs ε₁ near −3.5 and a small ε₂."]}, "run_times": {"this_property": ["r²SCAN single point with independent-particle optics (24 atoms, 6×6×6 k-mesh, 183 empty bands): 14 min on 16 vCPUs (AMD EPYC)."]}}